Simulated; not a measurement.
{"formula": "Hg3AsSe4Br", "space_group": "P6_3mc", "property": "band gap under pressure", "method": {"name": "r²SCAN+rVV10, from cells of slightly less and more volume with the shape and atoms relaxed, at 0 K", "program": "dft", "known_error": "In our tests of r²SCAN on nine mostly stiff crystals without moments, the gap's dE/d ln V was on average 1.0 eV from the measured one and its dE/dP 7 meV per GPa, though a soft crystal's error per GPa can be many times that."}, "notes": ["The slopes leave out spin–orbit coupling, which can change them.", "The remaining notes are on the crystal's structure and ground state.", "The gap in r²SCAN+rVV10 is typically 20 to 30% too narrow, by our tests."], "caution": "Some of these results are doubtful; see the notes after them.", "values": {"gap_slope_with_pressure_meV_per_GPa": -50.3, "gap_slope_with_log_volume_eV": 1.34, "least_direct_gap_slope_with_log_volume_eV": -0.36, "hydrostatic_bulk_modulus_GPa": 26.6}, "structure": {"cell": {"a": 7.768, "c": 9.442}, "sites": [["Hg", "6c", 0.4971, 0.5029, 0], ["As", "2a", 0, 0, 0.02], ["Se", "2b", "1/3", "2/3", 0.1422], ["Se", "6c", 0.1496, 0.8504, 0.3779], ["Br", "2b", "1/3", "2/3", 0.7182]], "relaxed_in": "r²SCAN+rVV10", "starting_structure": "a measured one from the Crystallography Open Database"}, "ground_state": {"method": "r²SCAN+rVV10", "program": "dft", "energy_above_hull_meV_per_atom": 0, "band_gap_eV": 1.43, "band_gap_with_spin_orbit_eV": 1.4, "magnetic_order": "none"}, "notes_on_the_results": {"notes": ["With 2% less and more volume (steps of 0.02 in ln V), and the shape and atoms relaxed, the pressure changes by +0.58 and −0.49 GPa, which is a bulk modulus of 26.6 GPa. Each 1% of volume changes a by 0.09% and c by 0.82%.", "The r²SCAN+rVV10 gap changes by −27 meV when squeezed and by +27 meV when stretched, so dE/d ln V is 1.34 eV and dE/dP is −50.3 meV per GPa.", "The least direct gap changes by +7 meV when squeezed and by −7 meV when stretched, so its dE/d ln V is −0.36 eV and its dE/dP is 13.7 meV per GPa.", "A slope of under 1 eV in the volume is within the method's error, so even its sign is unsure."]}, "run_times": {"this_property": ["r²SCAN+rVV10 relaxation in a fixed cell, 5 runs (18 atoms, 100 k-points): from 18 s (3 steps) to 39 s (5 steps) on 16 vCPUs (AMD EPYC), summing to 2.2 min.", "r²SCAN+rVV10 single point with band energies, 3 runs (18 atoms, 3×3×3 k-mesh): from 10 s (bands at 22 k-points) to 16 s (bands at 29 k-points) on 16 vCPUs (AMD EPYC), summing to 38 s.", "Together these used 45 vCPU-minutes."]}}